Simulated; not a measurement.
{"formula": "EuV2O6", "space_group": "C2/m", "property": "Bader charges", "method": {"name": "r²SCAN, with Bader's analysis of the density", "program": "our DFT code", "known_error": "In our tests on over 100 crystals, our DFT code's and VASP's mean charges of an element differed by 0.01 e in the median, and by about 0.3 e at most, in perchlorates, where our DFT code's match a calculation with all the electrons."}, "notes": ["Sites are numbered by element in the order of the structure's list, and are given only where an element's atoms differ by 0.05 e or more.", "A Bader charge is not an oxidation state: in a salt it's usually smaller, and in an alloy it also counts how the atoms share the space.", "Our own script averages the atoms' charges, and gives any maximum of the density on a bond between two like atoms of a non-metal or metalloid to those atoms.", "Electrons between the atoms, as in an electride, count as an atom's unless the density has a maximum there.", "The remaining notes are on the crystal's structure and ground state.", "r²SCAN can make the volume of a compound of divalent Eu 5% too small. It also binds trivalent Eu too weakly, by about 0.6 eV for each Eu atom beyond its usual error, in our test against measurement.", "r²SCAN can choose the wrong magnetic order in a metal."], "caution": "The crystal's structure or ground state is in some doubt; see the notes after the results.", "structure": {"cell": {"a": 10.431, "b": 3.718, "c": 7.048, "beta": 104.35}, "sites": [["Eu", "2a", 0, 0, 0], ["V", "4i", 0.2388, 0, 0.6668], ["O", "4i", 0.0972, 0, 0.7248], ["O", "4i", 0.2361, 0, 0.3898], ["O", "4i", 0.3655, 0, 0.8769]], "relaxed_in": "r²SCAN", "starting_structure": "a guess, made by putting other elements into another crystal's structure, and relaxing or resizing it with learned potentials"}, "values": {"mean_charges_e": {"Eu": 1.98, "V": 2.26, "O": -1.08}, "charges_of_unlike_sites_e": {"O1": -0.94, "O2": -1.18, "O3": -1.13}, "mean_basin_volumes_Å3": {"Eu": 16.5, "V": 7.3, "O": 16.5}}, "ground_state": {"method": "r²SCAN", "program": "our DFT code", "energy_above_hull_meV_per_atom": 23, "magnetic_order": "ferromagnetic"}, "notes_on_the_results": {"notes": ["The remaining notes are on the crystal's structure and ground state.", "Another structure of this formula, one built by analogy with a form of SrV₂O₆, in space group Pnma, lies 7 meV per atom below the crystal.", "Its Eu has a moment of about 6 μB, which marks it as trivalent, or nearly so. The real trivalent ion has no moment in its ground state, since its orbital moment, which is left out here, cancels its spin. r²SCAN also puts its one empty majority-spin 4f level at or just above the Fermi level, which closes any real gap or makes it far too narrow.", "r²SCAN puts europium's filled 4f states too high, which often closes a gap, and then makes its magnetic order unreliable. In that functional the crystal's electrons nearly fill whole bands, so the real one may well be a semiconductor."]}, "run_times": {"this_property": ["Our DFT code, r²SCAN single point with Bader charges (9 atoms, 960 k-points, spin-polarised): 48 s on 16 vCPUs (AMD EPYC)."]}}